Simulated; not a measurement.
{"property": "adsorption energy", "adsorbate": "SiMe3(OH)", "adsorbate_name": "hydroxytrimethylsilane", "adsorbate_formula": "C3H10OSi", "surface": "bare C54-TiSi₂(001)", "series": ["Adsorption of trimethylsilyl compounds, Me3SiX, on bare C54-TiSi₂(001), changing the group X", "Adsorption of SiMe3(OH) on bare silicides and aluminides, changing the compound"], "definition": "The energy of the slab with one adsorbate, less those of the relaxed clean slab and the free adsorbate, so that a negative one means binding. It has no zero-point, thermal or spin–orbit term.", "method": "Plane-wave PAW DFT, with a dipole correction and Gaussian smearing of 0.2 eV, extrapolated to none. r²SCAN+rVV10 relaxed the slabs at a cutoff of 570 eV with a shifted 2×2 mesh, and their energies are single points with a Γ-centred 3×3 mesh. rev-vdW-DF2, vdW-DF2 and optB88-vdW each relaxed the lowest structure and its references again, with no search of its own (so a looser form may be lower in it) and with the slab scaled to its own lattice, at 510 eV (570 for vdW-DF2 and optB88-vdW). The free adsorbate is in a box, at Γ with 0.01 eV of smearing, relaxed from a conformer that the learned potential OrbMol chose. The DFT code's cutoffs are the middle of a smooth edge, and its single points have its search for lower electronic states. The slab's runs have no spin.", "slab": "The slab was cut from the bulk crystal, with 4 atomic layers. The lowest 2 are held at the bulk's places. Its cell has 32 Ti and 64 Si, and one adsorbate on one side, which is 0.64 per nm².", "search": "The learned potential PET-MAD with D3 and another learned potential proposed poses from 240 starts and 48 further moves. DFT took a few steps in 10 trials, and went on to relax 4. The search was for the whole molecule, and didn't look for its reactions, whose products may lie much lower. Starts were put in contact, so a barrier may lie between the gas and a structure here.", "known_errors": "This sort of face wasn't checked against measurements. On others r²SCAN+rVV10 mostly bound small adsorbates too strongly, with mean errors of 23% for atoms, radicals and CO on bare metals, 31% for other molecules there and 41% on bare conducting compounds. Against the RPA on its own structures, on Cu, Ru, Mo and TiN, r²SCAN+rVV10 bound molecules more strongly by 0.42 eV on average (44%, in 38 cases), and atoms and radicals by 0.45 eV (12%, in 17). rev-vdW-DF2 did so by 21% and 13%. In 70 random cases, two searches that were at least as thorough as this one differed by over 0.05 eV in five (by up to 1.2 eV, or about 50%), and in a sixth only one of them found a minimum with the molecule whole. So a lower structure is missed in a few per cent or more. In 25 cases, 1.3 to 2 times the area moved the energy by 0.02 eV on average (1%), and 0.19 at most. On ten metallic faces two more held layers moved CO's and O's energies by 0.06 eV on average (2%), and by 0.13 at most.", "notes": ["This four-layer slab takes a slight (2×1) distortion, which is calculated and not a measured one.", "The energies here count from a higher, metastable form."], "adsorption_energy_eV": {"r²SCAN+rVV10": -1.33, "rev-vdW-DF2": -1.25, "vdW-DF2": null, "optB88-vdW": null}, "why_null": {"vdW-DF2": "The slab doesn't keep its form in that functional, where atoms of the clean one moved by up to 1.0 Å.", "optB88-vdW": "The slab doesn't keep its form in that functional, where atoms of the clean one moved by up to 1.2 Å."}, "agreement": "The 2 functionals agree on the sign. They span 0.08 eV, or 6% of r²SCAN+rVV10's value.", "log10_of_the_desorption_rate_per_s": {"about": "Only an estimate, which takes the binding energy for the barrier. Its prefactor of 1e16 per second is assumed, and could be off by two or three powers of ten. Each 0.1 eV of error in the energy is about another, and r²SCAN+rVV10 mostly binds too strongly, so the true rate is probably higher, and may lie outside the range. A reaction may come first.", "150 °C": {"r²SCAN+rVV10": 0, "range_over_the_functionals": [0, 1]}, "300 °C": {"r²SCAN+rVV10": 4, "range_over_the_functionals": [4, 5]}}, "in_r²SCAN+rVV10": {"geometry": {"about": "A bond here is a distance within 0.4 Å of the sum of two covalent radii, or 0.3 Å with H.", "binding": "Its O is bonded to 1 Ti of the surface.", "bonds_to_the_surface": {"adsorbate O (which had bonds to 1 H and 1 Si) to surface Ti": {"ang": [2.14], "bond_index_ICOBI": [0.31]}}, "height_of_its_lowest_O_over_the_outermost_Si_and_Ti_ang": 2.23, "its_most_changed_bonds_free_and_adsorbed_ang": {"Si–O": [[1.657, 1.702]], "O–H": [[0.958, 0.972]], "Si–C": [[1.867, 1.855], [1.867, 1.859], [1.858, 1.854]]}, "angles_free_and_adsorbed_deg": {"at its bonded O": [[117.7], [115.1]]}, "largest_move_in_the_slab_but_for_H_ang": {"Ti": 0.12}, "shortest_distance_to_its_periodic_images_ang": 8.25}, "parts_of_the_energy_eV": {"straining_the_slab": 0.07, "straining_the_adsorbate": 0.07, "joining_the_two_in_those_shapes": -1.47}, "rVV10's_term_within_the_whole_eV": -0.35, "bader_charges_e": {"net_on_the_adsorbate's_atoms": -0.03, "at_its_closest_bonds_before_and_after": {"adsorbate O (which had bonds to 1 H and 1 Si)": [-1.43, -1.47], "surface Ti": [1.23, 1.36]}}, "dipole_of_the_free_adsorbate_debye": 1.27, "work_function_clean_and_covered_eV": [3.84, 3.2], "d_band_centre_of_the_clean_site_from_the_fermi_level_eV": {"Ti": 0.96}, "structure": {"about": "In Å, from the slab's nearest atom, with z along the outward normal.", "cell_ang": [[12.547, 0.0, 0.0], [-1.763, 12.492, 0.0], [0.0, 0.0, 27.0]], "adsorbate": ["Si 0.52 0.60 3.59", "C 2.33 0.99 3.40", "H 2.49 1.80 2.68", "H 2.89 0.12 3.06", "H 2.74 1.31 4.36", "C 0.22 -0.68 4.90", "H -0.83 -0.96 4.96", "H 0.52 -0.31 5.88", "H 0.80 -1.59 4.70", "C -0.49 2.13 3.87", "H -0.35 2.85 3.06", "H -1.56 1.90 3.93", "H -0.21 2.62 4.81", "O 0.01 -0.12 2.14", "H -0.74 -0.73 2.23"], "nearest_atoms_of_the_slab": ["Ti 0.00 0.00 0.00", "Si -1.93 -1.95 -0.04", "Si 1.67 2.36 -0.14", "Si -0.87 2.45 -0.14", "Si -2.80 0.44 -0.06", "Si 2.71 -0.72 -0.15", "Ti 4.34 1.64 -0.13", "Si 0.88 -2.73 -0.03", "Si 3.49 4.32 -0.03", "Ti 0.75 4.77 -0.12"]}}, "as_the_other_functionals_relaxed_it": {"rev-vdW-DF2": {"lattice_longer_by_percent": 0.6, "bond_from_its_O_to_Ti_ang": 2.15}}, "orbital_levels_from_the_vacuum_eV": {"about": "An empty level within 1.2 eV of the vacuum is left out.", "r²SCAN+rVV10": {"free_adsorbate": {"highest_filled": -6.87}}}, "runs_below": "They are those on the slab with its adsorbate, and any that ran out of memory. The references' had like inputs, and are left out with their warnings. The first steps were stopped after six on purpose, which the DFT code can call a failure.", "run_times": ["relaxations with a learned potential, and not DFT (111 atoms): 36 s on one shared H100.", "search for poses with the learned potential PET-MAD-S 1.6.0 and D3 (111 atoms): 1,077 s on 16 vCPUs (AMD EPYC).", "r²SCAN+rVV10 first steps from several poses in the DFT code, 3 runs (111 atoms): 515 to 1,145 s each on 8 vCPUs (AMD EPYC).", "r²SCAN+rVV10 relaxation, 4 runs (111 atoms): 156 to 1,790 s each on 8 vCPUs (AMD EPYC, Intel Xeon).", "r²SCAN+rVV10 single point, 3 runs (111 atoms): 297 to 947 s each on 16 vCPUs (Intel Xeon).", "rev-vdW-DF2 relaxation (111 atoms): 542 s on 8 vCPUs (AMD EPYC).", "rev-vdW-DF2 single point (111 atoms): 172 s on 16 vCPUs (Intel Xeon).", "vdW-DF2 relaxation (111 atoms): 1,375 s on 8 vCPUs (AMD EPYC).", "vdW-DF2 single point (111 atoms): 160 s on 16 vCPUs (Intel Xeon).", "optB88-vdW relaxation (111 atoms): 2,698 s on 8 vCPUs (Intel Xeon).", "optB88-vdW single point (111 atoms): 75 s on 16 vCPUs (AMD EPYC)."]}